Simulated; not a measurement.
{"formula": "Ag2MoCl6", "space_group": "P-1", "property": "refractive index and optical absorption", "method": {"name": "r²SCAN+U+rVV10 by independent particles, moved to HSE06's gap, without excitons, local fields, phonons or spin–orbit coupling", "program": "dft", "known_error": "We have no test on magnets, and in our tests on 54 other crystals with direct gaps over 1.2 eV, it missed the refractive index measured below the gap by 3% on average."}, "notes": ["In a magnet one shift for all transitions is crude, and those within an ion's own shell, which colour many such crystals, are missing.", "The onsets share the error of HSE06's gap. In our one test on a magnet of a 4d or 5d metal HSE06's gap was about 2 eV wider than the measured one, and in 44 magnetic insulators of 3d metals it missed by 0.7 eV on average.", "Coordinates of k are in the reciprocal axes of the conventional cell.", "The remaining notes are on the crystal's structure and ground state.", "r²SCAN+U+rVV10 can choose the wrong magnetic order, or give one to a crystal that really has none.", "With a U, an order of the d orbitals can distort a crystal far more than it really does."], "caution": "The crystal's structure or ground state is in some doubt; see the notes after the results.", "structure": {"cell": {"a": 6.443, "b": 6.471, "c": 6.528, "alpha": 64.32, "beta": 64.7, "gamma": 61.52}, "sites": [["Ag", "2i", 0.2751, 0.2326, 0.2888], ["Mo", "1a", 0, 0, 0], ["Cl", "2i", 0.1018, 0.7683, 0.7472], ["Cl", "2i", 0.2764, 0.6588, 0.211], ["Cl", "2i", 0.3323, 0.152, 0.7316]], "relaxed_in": "r²SCAN+U+rVV10 (U = 2.7 eV on Mo)", "starting_structure": "a calculated one, made by putting other elements into a structure from the Materials Project or the Crystallography Open Database and relaxing it with the learned potential PET-OMat"}, "values": {"refractive_index_at_long_wavelengths": 2.28, "electronic_permittivity": 5.19, "refractive_index_at_589_nm": 2.25, "refractive_index_at_589_nm_by_polarisation": {"nearly perpendicular to the ac plane": 2.01, "at 41° from a": 2.1, "at 15° from c": 2.65}, "birefringence_at_long_wavelengths": 0.336, "birefringence_at_589_nm": 0.641, "abbe_number": null, "onset_of_direct_absorption_at_1_per_μm_eV": 1.29, "onset_above_band_gap_eV": 0.26, "onset_of_direct_absorption_at_10_per_μm_eV": 1.97, "direct_absorption_at_589_nm_per_μm": 14, "efficiency_of_an_ideal_solar_cell_0.5_μm_thick_by_direct_absorption_percent": 24.9}, "ground_state": {"method": "r²SCAN+U+rVV10", "program": "dft", "energy_above_hull_meV_per_atom": 31, "magnetic_order": "ferromagnetic"}, "notes_on_the_results": {"notes": ["Every transition is moved up by 0.53 eV, which makes the least direct gap 1.23 eV, as in HSE06. The band gap in HSE06 is 1.03 eV, and without phonons nothing is absorbed between the two.", "The transition across r²SCAN+U+rVV10's least direct gap, at a point near k = (0.36, 0.21, −0.13), is weak: its Kane energy 2|p|²/m is 0.03 eV, as a mean over polarisations. No transition at that point up to 3.0 eV higher has a mean Kane energy of 1 eV.", "Some polarisation reaches 1 per μm at 1.24 eV, and at 1.37 eV all of them do, a spread of 0.13 eV. The first polarisation lies nearly perpendicular to the ac plane and the last at 56° from a, 82° apart.", "Up to 8 eV, the mean ε₂, smoothed by 0.1 eV, has peaks of 2.7 at 2.1 eV, 2.4 at 4.2 eV and 3.9 at 6.2 eV.", "Light of 589 nm lies above the direct gap, so the index there is the real part of a complex one, which we haven't tested and which can change fast with the wavelength. The mean index doesn't rise from 656 nm to 486, where it is 2.38 and 1.96, so it has no Abbe number.", "Sunlight (AM1.5G) offers 46.4 mA/cm² above the band gap of 1.03 eV, of which a film 500 nm thick on a mirror, with no reflection at its front, absorbs 36.7 by direct transitions. With only the radiative loss of a perfect absorber with that gap, a film's efficiency would be 24.9%.", "The remaining notes are on the crystal's structure and ground state.", "The crystal's relaxation began in space group R-3 with 9 atoms in the primitive cell, and didn't keep that symmetry.", "Started from a learned potential's guess instead, DFT relaxes the crystal into another form, with space group R-3 and 23.24 Å³ per atom, which is 6 meV per atom lower, and which the energy above the hull doesn't count.", "The gap depends on the magnetic order: on the k-points of the final runs in r²SCAN+U+rVV10, an order with opposed spins at +1.7 meV per Mo has a gap about 0.3 eV wider than the given order's.", "The gap in r²SCAN+U+rVV10 may be too narrow, but a U on Mo or W can also open a gap in a crystal that is really a metal."]}, "run_times": {"this_property": ["HSE06 single point with band energies (9 atoms, 48 k-points, bands at 7 k-points, spin-polarised): 43 s on 16 vCPUs (Intel Xeon).", "r²SCAN+U+rVV10 single point with independent-particle optics (9 atoms, 210 k-points, 105-point k-mesh for the optics, 92 bands, k·p interpolation between the k-points, spin-polarised): 50 s on 16 vCPUs (Intel Xeon).", "r²SCAN+U+rVV10 single point with independent-particle optics (9 atoms, 210 k-points, 1 k-point for the optics, 19 empty bands, spin-polarised): 44 s on 16 vCPUs (AMD EPYC).", "Together these used 37 vCPU-minutes."]}}